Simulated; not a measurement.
{"series": "On bare rutile TiO₂(110), one Ti atom takes one HCOO after another", "what_changes": "their number", "about": "These values are gathered from the members' own records, and the series may have further members that aren't given here. A pair of members is compared in the methods that have both. The methods disagree on it if two put it in opposite orders, each by more than any stated margin, and it's otherwise too close to tell if one is within that margin. Signs are counted likewise. A percentage is null where the mean size is within the margin. Agreement between methods doesn't show that they're right.", "quantities": [{"quantity": "the energy to take up the last ligand from its acid, in eV", "methods_and_checks": ["A model of a step in thermal atomic layer etching. Materials and reagents are varied systematically, so this pair needn't be a known or workable etch. Each value is the energy of its equation's right side less the left, so a large positive one is a very unfavourable step. What isn't in square brackets is a gas. Each gas is the one written molecule, though some would condense or form dimers, as those of Al and Ga do strongly. Plane-wave PAW DFT, with no zero-point terms. Learned potentials proposed the structures, r²SCAN+rVV10 converged them, and any other method is a single point on those. RPBE has no dispersion term, so can put a state that dispersion binds, as it does a large adsorbed molecule, far too high. This sort missed our check against whether acetylacetone etches oxide powders continuously, a little or not at all, which tests only an order. Over 9 cases, the energy of an atom's whole removal from one flat face in r²SCAN+rVV10 put 7 of 20 like pairs (35%) in the measured order, where the mark was 75% and chance gives 50%. So these energies alone don't tell which oxides an acid etches. No other acid was tested. Split afterwards, 4 of 6 pairs of one valence were right, but only 3 of the other 14. The likely reason is that these energies lack the entropy of the gas that is used up, and so favour a metal that takes more ligands. With two or more ligands on the atom, one search alone can miss a far lower form. "], "members": [{"member": "1", "note": "[surface] + HCOOH → [Ti with 1 HCOO, 1 H]. Its own record lists a doubt.", "r²SCAN+rVV10": -2.21, "HSE06-D3(BJ)": -2.14, "rev-vdW-DF2": -1.87, "RPBE": -0.8, "ωB97M-V": -2.24}, {"member": "2", "note": "[Ti with 1 HCOO, 1 H] + HCOOH → [Ti with 2 HCOO, 2 H]. By a learned potential, the surface with 2 HCOO on its Ti atom and 2 H on its O atoms is metastable by about 1.2 eV. Its own record lists a doubt.", "r²SCAN+rVV10": -0.86, "HSE06-D3(BJ)": -0.64, "rev-vdW-DF2": -0.63, "RPBE": 0.4, "ωB97M-V": -0.78}, {"member": "3", "note": "[Ti with 2 HCOO, 2 H] + HCOOH → [Ti with 3 HCOO, 3 H]. With 3 HCOO, the Ti atom has moved 2.0 Å from its site, and is already partly removed. By a learned potential, the surface with 2 HCOO on its Ti atom and 2 H on its O atoms is metastable by about 1.2 eV. Its own record lists a doubt.", "r²SCAN+rVV10": -0.69, "HSE06-D3(BJ)": -0.67, "rev-vdW-DF2": -0.52, "RPBE": -0.01, "ωB97M-V": -0.65}, {"member": "4", "note": "[Ti with 3 HCOO, 3 H] + HCOOH → [Ti with 4 HCOO, 4 H]. With 3 HCOO, the Ti atom has moved 2.0 Å from its site, and is already partly removed. With 4 HCOO, 1 of the surface's own O has changed site. That state's energy includes this, on which the methods can differ much. With 4 HCOO, the Ti atom has moved 4.9 Å from its site, and is already partly removed. By a learned potential, the surface with 4 HCOO on its Ti atom and 4 H on its O atoms is metastable by about 1.0 eV. Its own record lists a doubt.", "r²SCAN+rVV10": -0.85, "HSE06-D3(BJ)": -0.68, "rev-vdW-DF2": -0.74, "RPBE": -0.09, "ωB97M-V": -0.98}], "agreement": {"margin": 0.03, "all methods but RPBE": {"on_each_member's_sign": {"agree": 4, "disagree": 0}, "on_each_pair's_order": {"agree": 3, "disagree": 0, "too_close_to_tell": 3}}, "all methods": {"on_each_member's_sign": {"agree": 2, "disagree": 1, "too_close_to_tell": 1}, "on_each_pair's_order": {"agree": 3, "disagree": 1, "too_close_to_tell": 2}}, "HSE06-D3(BJ) against r²SCAN+rVV10": {"on_each_member's_sign": {"agree": 4, "disagree": 0}, "on_each_pair's_order": {"agree": 3, "disagree": 0, "too_close_to_tell": 3}, "mean_difference": 0.12, "mean_absolute_difference_as_percent_of_the_mean_size": 10.4, "mean_absolute_difference_in_changes_between_members_as_percent_of_their_mean_size": 15.3}, "rev-vdW-DF2 against r²SCAN+rVV10": {"on_each_member's_sign": {"agree": 4, "disagree": 0}, "on_each_pair's_order": {"agree": 5, "disagree": 0, "too_close_to_tell": 1}, "mean_difference": 0.212, "mean_absolute_difference_as_percent_of_the_mean_size": 18.4, "mean_absolute_difference_in_changes_between_members_as_percent_of_their_mean_size": 16.4}, "ωB97M-V against r²SCAN+rVV10": {"on_each_member's_sign": {"agree": 4, "disagree": 0}, "on_each_pair's_order": {"agree": 5, "disagree": 0, "too_close_to_tell": 1}, "mean_difference": -0.01, "mean_absolute_difference_as_percent_of_the_mean_size": 6.1, "mean_absolute_difference_in_changes_between_members_as_percent_of_their_mean_size": 15.3}, "RPBE against r²SCAN+rVV10": {"on_each_member's_sign": {"agree": 2, "disagree": 1, "too_close_to_tell": 1}, "on_each_pair's_order": {"agree": 4, "disagree": 1, "too_close_to_tell": 1}, "mean_difference": 1.03, "mean_absolute_difference_as_percent_of_the_mean_size": 89.2, "mean_absolute_difference_in_changes_between_members_as_percent_of_their_mean_size": 58.9}}}]}